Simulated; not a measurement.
{"formula": "SrPd4B", "space_group": "Pnma", "property": "Bader charges", "method": {"name": "r²SCAN, with Bader's analysis of the density", "program": "our DFT code", "known_error": "In our tests on over 100 crystals, our DFT code's and VASP's mean charges of an element differed by 0.01 e in the median, and by about 0.3 e at most, in perchlorates, where our DFT code's match a calculation with all the electrons."}, "notes": ["A Bader charge is not an oxidation state: in a salt it's usually smaller, and in an alloy it also counts how the atoms share the space.", "Our own script averages the atoms' charges, and gives any maximum of the density on a bond between two like atoms of a non-metal or metalloid to those atoms.", "Electrons between the atoms, as in an electride, count as an atom's unless the density has a maximum there."], "structure": {"cell": {"a": 6.091, "b": 5.53, "c": 11.9}, "sites": [["Sr", "4c", 0.1899, 0.25, 0.1607], ["Pd", "4c", 0.113, 0.25, 0.7336], ["Pd", "4c", 0.4381, 0.25, 0.5586], ["Pd", "8d", 0.1646, 0.5028, 0.4147], ["B", "4c", 0.099, 0.25, 0.5526]], "relaxed_in": "r²SCAN", "starting_structure": "a calculated one from the Materials Project"}, "values": {"mean_charges_e": {"Sr": 1.39, "Pd": -0.4, "B": 0.21}, "mean_basin_volumes_Å3": {"Sr": 17.8, "Pd": 18.8, "B": 7.2}}, "ground_state": {"method": "r²SCAN", "program": "our DFT code", "energy_above_hull_meV_per_atom": 0, "magnetic_order": "none"}, "run_times": {"this_property": ["Our DFT code, r²SCAN single point with Bader charges (24 atoms, 216 k-points): 46 s on 16 vCPUs (AMD EPYC)."]}}